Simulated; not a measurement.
{"formula": "AgCu2SiS4", "space_group": "I-42m", "property": "relaxed structure and formation energy", "method": {"name": "r²SCAN", "program": "dft", "known_error": "On compounds other than oxides and halides in our tests, it missed measured formation enthalpies by 0.06 eV per atom and volumes by 1.6% on average. Its competing phases and elements may have used any of our builds. Put on one zero, their energies agreed within 0.13 meV per atom in nine of ten, but about one magnetic run in fifty ended in another state."}, "notes": ["A learned potential took the relaxation's first steps, and DFT finished it. No distortion of lower symmetry was looked for, except any that an order of spins or orbitals brings, so the crystal may be unstable against one.", "The hull is built from a list of measured and predicted phases of these elements, in the same method. Most of those were relaxed by a learned potential and then loosely by DFT, which in a few left the potential's cell as it was.", "In our tests the cohesive energies of 22 transition metals missed by 0.4 eV per atom on average, and a compound carries its elements' errors in proportion.", "The states at the Fermi level are averaged over about 0.1 eV.", "The formation energy is relative to fcc Ag, fcc Cu, diamond Si and orthorhombic S₈.", "Our list of phases has no other structure of this formula, so none was compared."], "caution": "Some of these results are doubtful; see the notes after them.", "values": {"formation_energy_eV_per_atom": -0.479, "energy_above_hull_meV_per_atom": 7, "cohesive_energy_eV_per_atom": 3.87, "band_gap_eV": 0.0, "states_at_fermi_level_per_eV_per_atom": 0.74, "unenhanced_sommerfeld_coefficient_mJ_per_K2_per_mol_of_atoms": 1.75, "density_g_per_cm3": 4.35, "volume_Å3_per_atom": 18.68, "magnetic_order": "ferromagnetic", "kind_of_order_is_decided_in_this_method": false, "net_moment_μB_per_formula_unit": 0.72, "dimensions_of_bonding": 3, "is_polar": false, "nearest_neighbours_Å": {"Si–S": 2.14, "Cu–S": 2.29, "Ag–S": 2.52}, "neighbours": {"Ag": "4 S at 2.52 Å [AgS₄ tetrahedron, angles 105 to 118°]", "Cu": "4 S at 2.29 Å [CuS₄ tetrahedron, angles 106 to 117°]", "Si": "4 S at 2.14 Å [SiS₄ tetrahedron]", "S": "1 Si at 2.14 Å, 2 Cu at 2.29 Å and 1 Ag at 2.52 Å"}, "shortest_distances_of_other_pairs_Å": {"Ag–Cu": 3.7, "Cu–Si": 3.7, "Ag–Si": 3.87, "Cu–Cu": 3.87}, "lowest_mixture_of_other_formulas": [{"formula": "Cu3SiS4", "space_group": "I-42m", "share_of_atoms": 0.667, "formation_energy_eV_per_atom": -0.536, "structure_is_from": "Alexandria"}, {"formula": "Ag10Si3S11", "space_group": "P-1", "share_of_atoms": 0.3, "formation_energy_eV_per_atom": -0.4, "structure_is_from": "the Materials Project"}, {"formula": "S", "share_of_atoms": 0.021}, {"formula": "SiS2", "space_group": "Ibam", "share_of_atoms": 0.013, "formation_energy_eV_per_atom": -0.759, "structure_is_from": "the Materials Project"}], "energy_above_that_mixture_meV_per_atom": 7}, "structure": {"cell": {"a": 5.475, "c": 9.971}, "sites": [["Ag", "2a", 0, 0, 0], ["Cu", "4d", 0, 0.5, 0.25], ["Si", "2b", 0, 0, 0.5], ["S", "8i", 0.2209, 0.2209, 0.3709]], "relaxed_in": "r²SCAN", "before_relaxation": {"source": "a calculated one from the Alexandria database", "space_group": "I-42m", "cell": {"a": 5.5, "c": 10.13}, "sites": [["Ag", "2a", 0, 0, 0], ["Cu", "4d", 0, 0.5, 0.25], ["Si", "2b", 0, 0, 0.5], ["S", "8i", 0.2209, 0.2209, 0.3713]]}}, "notes_on_the_results": {"notes": ["Through its 4 S, Ag shares corners with 8 Cu and 4 Si. Through its 4 S, Cu shares corners with 4 Ag, 4 Cu (Cu–S–Cu 115°) and 4 Si. Through its 4 S, Si shares corners with 4 Ag and 8 Cu.", "The magnetic order is undecided, since the lowest states are too close to rank with confidence. DFT often gives a metal weak moments that the real one lacks, so this one's may not be real."]}, "run_times": {"relaxation_and_ground_state": ["The learned potential PET-MAD, first guess at the structure, which DFT may not use (8 atoms): 15 s on 4 vCPUs (AMD EPYC).", "r²SCAN single point, 19 runs: from 7 s (8 atoms, 245 k-points, light settings) to 44 s (16 atoms, 128 k-points, spin-polarised, light settings) on 4 vCPUs (AMD EPYC), summing to 6.0 min.", "r²SCAN single point, 4 runs (16 atoms, 128 k-points, spin-polarised, light settings): 18 to 29 s each on 16 vCPUs (AMD EPYC), summing to 91 s.", "r²SCAN relaxation (8 atoms, 245 k-points, 4 steps): 14 s on 4 vCPUs (AMD EPYC).", "r²SCAN single point with band energies (8 atoms, 600 k-points, bands at 153 k-points, spin-polarised): 24 s on 16 vCPUs (AMD EPYC).", "r²SCAN single point with band energies (8 atoms, 600 k-points, bands at 3 k-points, spin-polarised): 26 s on 4 vCPUs (AMD EPYC).", "Together these used 58 vCPU-minutes."]}}